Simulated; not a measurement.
{"formula": "CuNiF5", "space_group": "P-1", "property": "dielectric response", "method": {"name": "PBEsol+U (U = 6.2 eV on Ni) perturbation theory, at 0 K, in its magnetic order", "program": "dft", "known_error": "In our tests of PBEsol on magnetic insulators, nearly all with a U, the electronic permittivity was typically 17% above the measured one (17 crystals, whose mean errors ran from 5 to 40%), and the static one typically 15% off, mostly too high, and at worst by about 43% (19, many measured at room temperature)."}, "notes": ["The indices and the reflectance, at normal incidence, hold well below the gap and above the vibrations, and the polarisability is by Clausius and Mossotti's relation. A single permittivity is a mean over directions, and the single index and the reflectance follow from the mean electronic permittivity. The principal indices are listed lowest first, and the birefringence is their spread.", "Tensors have x along a and y in the plane of a and b, and a Born tensor is that of the atom at its site's listed position, with a row for each direction of the field. An element's sites are numbered in the structure's order.", "The listed frequencies are harmonic, at Γ and transverse, with each degenerate set given once. Stability away from Γ wasn't calculated.", "The remaining notes are on the crystal's structure and ground state.", "In our tests on five chlorides and bromides, the gap in r²SCAN with a U was up to 1.5 eV too narrow. We have tested no fluoride, whose gap may be several eV too narrow.", "r²SCAN+U can choose the wrong magnetic order, or give one to a crystal that really has none."], "caution": "Some of these results are doubtful; see the notes after them.", "structure": {"cell": {"a": 3.788, "b": 4.769, "c": 5.129, "alpha": 92.65, "beta": 102.57, "gamma": 107.26}, "sites": [["Cu", "1a", 0, 0, 0], ["Ni", "1g", 0, 0.5, 0.5], ["F", "1h", 0.5, 0.5, 0.5], ["F", "2i", 0.0967, 0.8545, 0.308], ["F", "2i", 0.2081, 0.7606, 0.853]], "relaxed_in": "r²SCAN+U (U = 2.4 eV on Ni)", "starting_structure": "a calculated one, made by putting other elements into a structure from the Materials Project or the Crystallography Open Database and relaxing it with the learned potential PET-OMat"}, "values": {"static_permittivity": 8.66, "electronic_permittivity": 6.25, "ionic_permittivity": 2.41, "refractive_index": 2.5, "principal_refractive_indices": [1.822, 2.639, 2.912], "birefringence": 1.091, "reflectance_below_the_gap": 0.184, "electronic_polarisability_Å3_per_formula_unit": 13.4, "static_permittivity_tensor": [[6.64, -2.21, -1.27], [-2.21, 9.12, -1.43], [-1.27, -1.43, 10.2]], "electronic_permittivity_tensor": [[5.27, -1.72, -0.83], [-1.72, 6.46, -1.61], [-0.83, -1.61, 7.03]], "born_charges_e": [{"site": "Cu", "mean": 1.84, "tensor": [[1.83, -0.46, 0.12], [-0.82, 1.49, -0.84], [-0.43, 0.23, 2.21]]}, {"site": "Ni", "mean": 2.42, "tensor": [[2.49, -0.29, -0.3], [-0.08, 2.35, 0.1], [-0.08, -0.16, 2.43]]}, {"site": "F1", "mean": -1.26, "tensor": [[-2.08, 0.15, 0.17], [0.13, -0.84, -0.11], [-0.05, 0.05, -0.86]]}, {"site": "F2", "mean": -0.76, "tensor": [[-0.27, -0.03, -0.18], [0.05, -0.74, 0.9], [-0.14, 0.49, -1.27]]}, {"site": "F3", "mean": -0.74, "tensor": [[-0.85, 0.33, 0.18], [0.34, -0.76, -0.47], [0.42, -0.55, -0.62]]}], "infrared_active_frequencies_cm-1": [117, 138, 161, 183, 205, 241, 253, 321, 353, 567, 607, 651], "permittivity_that_each_adds": [0.37, 0.03, 0.11, 0.56, 0.44, 0.13, 0.15, 0.02, 0.07, 0.22, 0.13, 0.18], "other_optical_frequencies_cm-1": [116, 150, 230, 316, 487, 532], "highest_polar_longitudinal_frequency_cm-1": 672}, "ground_state": {"method": "r²SCAN+U", "program": "dft", "energy_above_hull_meV_per_atom": 102, "magnetic_order": "antiferromagnetic", "kind_of_order_is_decided_in_this_method": false}, "notes_on_the_results": {"notes": ["In r²SCAN+U the gap is under 0.3 eV, so the crystal was relaxed again in PBEsol+U, with a U of 6.2 eV on Ni. These results are for that crystal, and the structure that is given is the one from which it began. The new cell is 2.9% larger, and its gap on the k-mesh is 0.51 eV.", "The k-mesh may be coarse for the vibrations. It wasn't refined further, since a small error in their forces would change the static permittivity by under 4%.", "The least direct gap is only 0.48 eV in PBEsol+U, whose gaps are usually too narrow, so the electronic permittivity and the figures that grow with it may be too large. In our tests r²SCAN's ε∞ was 7% above measurement in GaAs, but 29% in Cu₂O, whose band edge has d states.", "Of the 2.41 that the ions add to the mean permittivity, 0.56 comes from the vibration at 183 cm⁻¹ (kinetic energy 64% F and 33% Ni), 0.44 from that at 205 cm⁻¹ (52% Ni, 25% F and 22% Cu) and 0.37 from that at 117 cm⁻¹ (81% F and 15% Cu). The polar vibrations' mean frequency, weighted by what each adds and taken over inverse squares, is 190 cm⁻¹.", "The lowest optical vibration's kinetic energy is 100% F, and the highest one's 65% F and 35% Cu.", "With so narrow a gap the electronic permittivity can be far off.", "The structure's symmetry forbids piezoelectricity.", "The remaining notes are on the crystal's structure and ground state.", "The magnetic order is undecided, since the lowest states are too close to rank with confidence."]}, "run_times": {"this_property": ["PBEsol+U single point, 2 runs (14 atoms, 60 k-points, spin-polarised): 11 to 17 s each on 4 vCPUs (Intel Xeon).", "PBEsol+U single point, 2 runs (14 atoms, spin-polarised): 9 s (240 k-points) and 33 s (288 k-points) on 16 vCPUs.", "PBEsol+U search for the lowest filling of the orbitals (14 atoms, 16 k-points, spin-polarised, light settings): 17 s on 4 vCPUs (Intel Xeon).", "PBEsol+U relaxation (14 atoms, 112 k-points, spin-polarised, 7 steps): 13 s on 16 vCPUs (AMD EPYC).", "PBEsol+U single point with band energies, 3 runs (14 atoms, 240 k-points, spin-polarised): from 10 s (bands at 15 k-points) to 25 s (bands at 62 k-points) on 16 vCPUs, summing to 59 s.", "PBEsol+U DFPT Γ-point phonons, permittivity and Born charges with their ground state (14 atoms, 240 k-points, 588-point k-mesh for the density and further k-points of its own for the field's response, spin-polarised): 5.6 min on 32 vCPUs (Intel Xeon).", "Together these used 3.6 vCPU-hours."]}}